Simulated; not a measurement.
{"formula": "LaCuGeF", "space_group": "P4/nmm", "property": "orbital make-up of the electronic states", "method": {"name": "r²SCAN, with Löwdin's projections of the states", "program": "our DFT code", "known_error": "In our tests on 61 crystals, our DFT code and VASP agreed within 0.05 eV on a centre and 1 point on a share nine times in ten, but another choice of orbitals often changes a share by 10 to 60% of itself, and typically moves a centre by 0.1 eV, or by 0.3 for an early metal's d and 0.7 for a metal's p."}, "notes": ["Our DFT code projects the states on free atoms' orbitals, made orthogonal by Löwdin's method, and our own script averages over energy, so counts and shares are approximate.", "A shell's centre is the mean energy of the middle 80% of its filled states, over all its element's atoms, and its marks are the means around their 10% and 90% points. Its count includes its share of the bonds, so a formally empty shell has one too.", "What a shell has below the lowest energy that is counted, as in the 2s bands of N, O and F, is left out, so its count can be short.", "Energies are from the Fermi level, and states are counted down to −12 eV, or −17 for Ge 4s. A shell may have gaps between its marks, so its centre is a mean and needn't be a level. Weight in a distant band can pull a mark far out, and the centre too.", "Densities of states are of both spins, and are converged to about 5%, except beside narrow peaks and in dips. Those at the Fermi level are averaged over about 0.1 eV, so beside a steep edge they take in its tail.", "The rest of the states lies in shells that aren't named, such as most elements' outer s, or in no orbital, as between the atoms. Most metals' empty p shells aren't projected on, so their neighbours' counts and shares take in part of that weight.", "The d shell of La is wide enough to take in part of the neighbours' states, so its weight in the filled states and at the Fermi level can be too high.", "The f shell of La is empty in the free atom, so its count is mixed in from other states, and its weight in the filled states and at the Fermi level depends much on the projection."], "structure": {"origin_choice": 2, "cell": {"a": 4.139, "c": 8.256}, "sites": [["La", "2c", 0.25, 0.25, 0.3101], ["Cu", "2a", 0.75, 0.25, 0], ["Ge", "2c", 0.25, 0.25, 0.8481], ["F", "2b", 0.75, 0.25, 0.5]], "relaxed_in": "r²SCAN", "starting_structure": "a calculated one from the Alexandria database"}, "values": {"filled_shells": {"La 5d": {"electrons_per_atom": 1.7, "centre_eV": -3.55, "lower_mark_eV": -8.4, "upper_mark_eV": -0.4}, "La 4f": {"electrons_per_atom": 0.2, "centre_eV": -2.65, "lower_mark_eV": -7.4, "upper_mark_eV": -0.2}, "Cu 3d": {"electrons_per_atom": 9.7, "centre_eV": -3.38, "lower_mark_eV": -4.2, "upper_mark_eV": -2.2}, "Ge 4s": {"electrons_per_atom": 1.4, "centre_eV": -8.71, "lower_mark_eV": -10.0, "upper_mark_eV": -4.2}, "Ge 4p": {"electrons_per_atom": 3.2, "centre_eV": -2.55, "lower_mark_eV": -4.9, "upper_mark_eV": -0.5}, "F 2p": {"electrons_per_atom": 5.5, "centre_eV": -7.22, "lower_mark_eV": -7.7, "upper_mark_eV": -6.7}}, "states_at_the_fermi_level_per_eV_per_atom": 0.35, "mean_states_per_eV_per_atom_in_ranges_from_the_fermi_level": {"−1.5 to 0 eV": 0.39, "−0.3 to 0 eV": 0.39, "0 to 0.3 eV": 0.3, "0 to 1.5 eV": 0.21}, "shares_at_the_fermi_level_percent": {"Ge 4p": 42, "La 5d": 30, "Cu 3d": 13, "La 4f": 8, "F 2p": 1, "Ge 4s": 1, "the rest": 5}, "states_at_the_fermi_level_per_eV_per_atom_of_its_element": {"La 5d": 0.42, "La 4f": 0.12, "Cu 3d": 0.19, "Ge 4s": 0.009, "Ge 4p": 0.59, "F 2p": 0.018}}, "ground_state": {"method": "r²SCAN", "program": "our DFT code", "energy_above_hull_meV_per_atom": 61, "magnetic_order": "none"}, "notes_on_the_results": {"notes": ["Within 1.5 eV of the Fermi level the density of states, per eV and atom and averaged over about 0.1 eV, is highest (0.51) at −0.70 eV. Within 1.5 eV of the Fermi level it is lowest (0.081) at +1.00 eV."]}, "run_times": {"this_property": ["Our DFT code, r²SCAN single point with density of states (8 atoms, 405 k-points, 2,048-point k-mesh for the density of states): 19 s on 16 vCPUs (Intel Xeon)."]}}